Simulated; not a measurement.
{"property": "XPS core-level shifts at a defect", "host": "zinc-blende InP", "formula": "InP", "space_group": "F-43m", "defect": "O on a site of P next to Si on a site of In", "symbol": "O_P–Si_In(+2)", "charge": 2, "series": ["Core-level shifts of Si in zinc-blende InP", "Core-level shifts of O in zinc-blende InP", "Core-level shifts of the host's atoms around a guest on a site of P next to Si on a site of In in zinc-blende InP"], "method": "Every value is calculated by DFT, and not measured, in the plane-wave PAW program VASP 6.6.1. The cell has 216 sites, on a lattice from r²SCAN in our DFT code, with one mean-value k-point, a cutoff of 410 eV and the PAW files In, O, P_GW and Si_GW. The start is the lowest state of this charge in an earlier search of many sites, shapes and spins, in r²SCAN and HSE06. Its relaxation is in the meta-GGA r²SCAN, as a closed shell. That state's bonds, charges and core levels are used to choose at most three atoms, within 5.5 Å of the defect. On that structure, r²SCAN, the screened hybrid HSE06 and the GGA PBEsol give each one's binding energy as the difference of two total energies (ΔSCF), without and with a whole core hole. Its electron leaves the cell, the valence electrons relax, and the atoms and the other core electrons are held. The hole has no spin, and there is no spin–orbit coupling. Such an energy holds a constant of the PAW file, so only its shift is given, from a reference in the same supercell. Our own code aligns each cell with the perfect one by its far atoms' core levels, and takes out the potential of a charged defect's images, as Kumagai and Oba's point charges (Phys. Rev. B 89, 195205) in the crystal's calculated static permittivity. Bader charges are from critic2, with the smooth valence density summed in the whole density's basins, so they can differ from all-electron ones. The warm-ups start from neutral atoms' density, which in a charged cell draws a harmless warning from VASP's mixer (BRMIX).", "definitions": "A positive shift is to a higher binding energy. It's that between two peaks of one sample, with one Fermi level, in the limit of few defects. A defect that moves the Fermi level also moves all the peaks together, which isn't counted. A charged defect's own potential is counted, with no screening by free carriers or by a nearby defect of the other sign. The initial-state part is from the Kohn–Sham core level in the ground state, and the screening part is the rest, which is negative where the electrons screen the hole better than at the reference. The final state is the one that an SCF with a closed shell reached, and there are no satellites, widths or intensities. Few atoms lie beside a dilute defect, so a shift doesn't show that its peak could be seen. A small v is a vacancy.", "lab_check": "This method missed its lab check, whose mark was a mean miss of 25%. On 36 shifts of a host's atom with one or two known bonds changed, r²SCAN's mean miss was 0.63 eV, or 56% of the measured shifts' mean size (59% in HSE06 and 52% in PBEsol). Of the 34 that were measured at 0.3 eV or more, it gave 33 the right sign and 1 almost no shift, but it gave the smaller shift of Si–H in silicon the wrong sign. All are lines of O, C, Si, Ge or As, so no metal's line was checked, and none was measured at a lone defect in a bulk crystal. They are of the same bond at a surface, at an interface or in a film, where its strain, screening and charge differ. Our shift was too large in 13 of the 14 where our defect was charged (mostly O–H), and too small in 15 of the 22 where it was neutral. On 6 shifts between two forms of a guest, mostly in heavily doped or implanted samples, r²SCAN's mean miss was 2.55 eV (89%), with every sign right. Most of that miss is from two shifts in SiO₂ between forms of opposite charge, which it made about 2.5 times too large.", "known_error": "In our tests in r²SCAN, a cell about twice as large moved 35 shifts at 16 charged defects by a mean 0.02 eV (1.5% of their mean size) and at most 0.08, and 12 shifts at 6 neutral ones by a mean 0.04 eV (6%) and at most 0.15, at a deep defect in silicon. A cutoff of 600 eV with harder PAW files for the light elements moved 20 shifts by a mean 0.01 eV (0.7%). Like atoms' core levels in the perfect cells differ by up to 0.04 eV, and mostly by under 0.01, so a shift of under 0.1 eV means little. Searching 61 defects again, with three times the random moves, found a lower state at 7 of their 183 stable charges (4%).", "notes": ["With one k-point, atoms that should be alike beside a deep defect in silicon can differ in their places and shifts, and the most shifted of them is the one given. This host's narrow gap probably gives it the same error.", "In our tests on a few gas molecules, the frozen core of this PAW file for Si made Si 2p shifts about 10% larger than all-electron ΔSCF's in PySCF with bonds to F or Cl, and about 20% with bonds to O.", "In our tests on a few gas molecules, the frozen core of this PAW file for P made P 2p shifts about 8% larger than all-electron ΔSCF's in PySCF."], "lines": [{"line": "Si 2p", "atom": "Si1", "which": "the defect's own Si", "neighbours_in_r²SCAN": "1 O at 1.63 Å and 3 P at 2.30 to 2.35 Å", "Bader_charge_in_r²SCAN_e": 2.29, "against": "the line of Si_In(+1) in the same crystal", "agreement_between_methods": "The three methods agree on the sign. They span 0.06 eV, or 21% of their mean size.", "parts_in_r²SCAN_eV": {"initial_state": 0.02, "screening": 0.29}, "alignment_and_images_included_in_r²SCAN_eV": 0.13, "reference_sites_in_r²SCAN": [{"neighbours": "4 P at 2.30 Å"}]}, {"line": "O 1s", "atom": "O2", "which": "the defect's own O", "neighbours_in_r²SCAN": "1 Si at 1.63 Å and 1 In at 2.26 Å", "Bader_charge_in_r²SCAN_e": -1.47, "against": "the line of O_P(+1) in the same crystal", "shift_eV": {"r²SCAN": 0.21, "HSE06": 0.17, "PBEsol": 0.16}, "agreement_between_methods": "The three methods agree on the sign. They span 0.05 eV, or 28% of their mean size.", "parts_in_r²SCAN_eV": {"initial_state": -0.68, "screening": 0.89}, "alignment_and_images_included_in_r²SCAN_eV": 0.16, "reference_sites_in_r²SCAN": [{"neighbours": "4 In at 2.34 Å", "Bader_charge_e": -1.14}]}, {"line": "P 2p", "atom": "P5", "which": "the P whose bonds the defect changes most, or one of several such, which is on or near a site of its own, 2.3 Å from the nearest part of the defect", "neighbours_in_r²SCAN": "1 Si at 2.30 Å and 3 In at 2.60 to 2.61 Å", "Bader_charge_in_r²SCAN_e": -1.04, "against": "the line of P in the perfect crystal", "shift_eV": {"r²SCAN": 0.74, "HSE06": 0.74, "PBEsol": 0.67}, "agreement_between_methods": "The three methods agree on the sign. They span 0.07 eV, or 10% of their mean size.", "parts_in_r²SCAN_eV": {"initial_state": 0.67, "screening": 0.07}, "alignment_and_images_included_in_r²SCAN_eV": 0.29, "reference_sites_in_r²SCAN": [{"neighbours": "4 In at 2.56 Å", "Bader_charge_e": -0.82}]}], "structure_in_r²SCAN": {"shape": "One Si lies on a 4-fold site of In, with 1 O at 1.63 Å and 3 P at 2.30 to 2.35 Å. One O lies 0.88 Å from a 4-fold site of P, with 1 Si at 1.63 Å and 1 In at 2.26 Å. Those two atoms are 1.63 Å apart.", "largest_force_eV_per_Å": 0.04, "triplet_above_the_closed_shell_at_this_structure_and_k_point_eV": 1.39, "nearest_and_most_shifted_atoms": {"columns": "atom, x, y and z (Å from the defect's middle), Bader charge (e), and initial-state shift (eV; In 3d, O 1s, P 2p and Si 2p) from its own site in the perfect crystal, or for one of the defect's own atoms from its reference. The initial-state shifts of In are rough here, with the d shell frozen, which has moved them by up to 0.6 eV, or more than their size", "rows": ["Si1 0.378 0.510 -0.510 +2.29 +0.02", "O2 -0.378 -0.510 0.510 -1.47 -0.68", "In3 0.370 -2.022 2.022 +1.01 +1.08", "P4 1.689 2.005 0.643 -1.04 +0.67", "P5 1.689 -0.644 -2.005 -1.04 +0.67", "P6 -0.955 1.882 -1.882 -1.00 +0.80", "In7 -2.873 0.916 2.507 +0.81 +1.09", "In8 -2.873 -2.508 -0.916 +0.81 +1.09", "P9 1.779 -0.731 3.699 -0.81 +0.41", "P10 1.779 -3.699 0.730 -0.81 +0.41", "In11 3.287 0.705 2.226 +0.82 +0.40", "In12 3.287 -2.227 -0.706 +0.82 +0.40", "In13 0.325 3.594 2.194 +0.83 +0.53", "In14 0.325 -2.194 -3.594 +0.83 +0.53", "In15 3.250 3.596 -0.722 +0.83 +0.42", "In16 3.250 0.722 -3.596 +0.83 +0.42", "P17 -4.145 2.170 0.760 -0.81 +0.58", "P18 -4.145 -0.761 -2.170 -0.81 +0.58"]}, "references": {"O_P(+1)": "One O lies on a 4-fold site of P, with 4 In at 2.34 Å.", "Si_In(+1)": "One Si lies on a 4-fold site of In, with 4 P at 2.30 Å."}, "primitive_cell_Å": ["2.9534 -2.9534 0.0000", "-2.9534 0.0000 -2.9533", "2.9534 2.9534 0.0000"], "supercell_matrix": [[-3, -6, -3], [-3, 0, 3], [-3, 0, -3]], "nearest_image_Å": 17.7}, "run_times": ["r²SCAN relaxation in VASP, with core levels and a triplet's single point, 3 runs (216 atoms): 880 to 3,846 s each on 16 vCPUs (AMD EPYC, Intel Xeon).", "r²SCAN relaxation of the perfect cell in VASP, with core levels (216 atoms): 463 s on 16 vCPUs (Intel Xeon).", "r²SCAN single point in VASP, and its Bader charges in critic2, 4 runs (216 atoms): 436 to 1,100 s each on 16 vCPUs (AMD EPYC, Intel Xeon).", "r²SCAN single points without a core hole and with each, in VASP, from a semilocal warm-up, 4 runs (216 atoms): 1,057 to 2,355 s each on 16 vCPUs (AMD EPYC, Intel Xeon).", "HSE06 single point without a core hole, in VASP, from a semilocal warm-up, 4 runs (216 atoms): 1,694 to 3,378 s each on 16 vCPUs (AMD EPYC, Intel Xeon).", "HSE06 single point with a core hole, in VASP, from a semilocal warm-up, 6 runs (216 atoms): 2,479 to 3,504 s each on 16 vCPUs (AMD EPYC, Intel Xeon).", "PBEsol single points without a core hole and with each, in VASP, from a semilocal warm-up, 4 runs (216 atoms): 444 to 1,168 s each on 16 vCPUs (AMD EPYC).", "PBEsol single point without a core hole, in VASP, from a semilocal warm-up (216 atoms): 196 s on 16 vCPUs (Intel Xeon)."]}